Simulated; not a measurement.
{"material": "CuSn", "structure_type": "space group P6_3/mmc", "space_group": "P6_3/mmc (194)", "method": "Plane-wave PAW DFT, on a perfect, fully ordered crystal. r²SCAN, PBEsol and RPBE each relaxed it at 0 K within its space group, and searched its primitive cell for a lower electronic or magnetic state. Each keeps its own lattice. The main method is r²SCAN, whose lattice and moments any further method takes, with no such search. Spin–orbit coupling is left out unless it's named. The linearised Boltzmann equation was solved with harmonic phonons and their couplings from density-functional perturbation theory. It leaves out thermal expansion, anharmonicity, defects, and scattering by other electrons or by spins. A mean resistivity is that of the mean conductivity. A mean free path is the Fermi surface's ρλ over the resistivity, unless it's weighted by the current.", "lab_check": "This method missed its lab check. At room temperature the main method differed from the measured phonon-limited resistivities of 10 compounds by a factor of 1.6 on average (7 too low). Studies of one compound can differ by 70%. It differed from 16 less certain values, most of which include defects' resistance, by a factor of 1.9 on average (15 too low).", "conventional_cell_by_method": {"r²SCAN": {"a_A": 4.1367, "c_A": 5.0155}, "PBEsol": {"a_A": 4.1162, "c_A": 4.9834}, "RPBE": {"a_A": 4.2396, "c_A": 5.1399}}, "primitive_cell_in_r²SCAN": {"vectors_A": [[4.1367, 0.0, 0.0], [-2.0684, 3.5825, 0.0], [0.0, 0.0, 5.0155]], "fractional_sites": [["Cu", 0.0, 0.0, 0.0], ["Cu", 0.0, 0.0, 0.5], ["Sn", 0.3333, 0.6667, 0.25], ["Sn", 0.6667, 0.3333, 0.75]]}, "by_method": {"r²SCAN": {"resistivity_uohm_cm": {"295 K": {"along a": 5.36, "along c": 7.13, "mean": 5.84}, "373 K": {"along a": 6.84, "along c": 9.1, "mean": 7.46}, "673 K": {"along a": 12.5, "along c": 16.6, "mean": 13.6}}, "at_295_K": {"mean_free_path_nm": {"along a": 16.3, "along c": 14.4}, "current_weighted_mean_free_path_nm": {"along a": 16.8, "along c": 15.9}}, "on_the_0_K_Fermi_surface": {"electron_phonon_coupling": 0.349, "transport_coupling": {"along a": 0.35, "along c": 0.374}, "log_mean_phonon_meV": 11.0, "squared_plasma_energy_eV2": {"along a": 73.0, "along c": 58.7}}}, "PBEsol": {"resistivity_uohm_cm": {"295 K": {"along a": 4.91, "along c": 6.57, "mean": 5.36}, "373 K": {"along a": 6.27, "along c": 8.4, "mean": 6.85}, "673 K": {"along a": 11.4, "along c": 15.4, "mean": 12.5}}, "at_295_K": {"mean_free_path_nm": {"along a": 17.3, "along c": 15.3}, "current_weighted_mean_free_path_nm": {"along a": 17.8, "along c": 16.8}}, "on_the_0_K_Fermi_surface": {"electron_phonon_coupling": 0.32, "transport_coupling": {"along a": 0.317, "along c": 0.336}, "log_mean_phonon_meV": 11.2, "squared_plasma_energy_eV2": {"along a": 72.7, "along c": 57.6}}}, "RPBE": {"resistivity_uohm_cm": {"295 K": {"along a": 6.4, "along c": 8.7, "mean": 7.02}, "373 K": {"along a": 8.15, "along c": 11.1, "mean": 8.94}, "673 K": {"along a": 14.9, "along c": 20.2, "mean": 16.3}}, "at_295_K": {"mean_free_path_nm": {"along a": 13.7, "along c": 12.0}, "current_weighted_mean_free_path_nm": {"along a": 14.0, "along c": 13.2}}, "on_the_0_K_Fermi_surface": {"electron_phonon_coupling": 0.392, "transport_coupling": {"along a": 0.379, "along c": 0.409}, "log_mean_phonon_meV": 9.84, "squared_plasma_energy_eV2": {"along a": 67.3, "along c": 53.4}}}, "r²SCAN with spin–orbit coupling": {"resistivity_uohm_cm": {"295 K": {"along a": 5.53, "along c": 7.34, "mean": 6.03}, "373 K": {"along a": 7.06, "along c": 9.37, "mean": 7.69}, "673 K": {"along a": 12.9, "along c": 17.1, "mean": 14.1}}, "at_295_K": {"mean_free_path_nm": {"along a": 15.9, "along c": 14.0}, "current_weighted_mean_free_path_nm": {"along a": 16.4, "along c": 15.5}}, "on_the_0_K_Fermi_surface": {"electron_phonon_coupling": 0.352, "transport_coupling": {"along a": 0.354, "along c": 0.378}, "log_mean_phonon_meV": 11.0, "squared_plasma_energy_eV2": {"along a": 71.7, "along c": 57.7}}}}, "mean_resistivity_at_295_K": {"range_across_methods_as_percent_of_their_mean": 27.0, "over_copper's_in_the_same_functional": {"r²SCAN": 3.52, "PBEsol": 3.3, "RPBE": 3.76, "r²SCAN with spin–orbit coupling": 3.63}}, "convergence_in_r²SCAN_at_295_K": {"meshes": {"electrons": [16, 16, 12], "phonons": [4, 4, 3], "scattering": [16, 16, 12]}, "compared_with": {"electrons": [24, 24, 20], "phonons": [6, 6, 5], "scattering": [24, 24, 18]}, "largest_change_of_the_resistivity_along_an_axis_percent": 0.0}, "run_times": ["r²SCAN relaxation of the crystal, with a search for lower electronic states, in the DFT code (4 atoms): 132 s on 32 vCPUs (Intel Xeon).", "PBEsol relaxation of the crystal, with a search for lower electronic states, in the DFT code (4 atoms): 36 s on 32 vCPUs (Intel Xeon).", "RPBE relaxation of the crystal, with a search for lower electronic states, in the DFT code (4 atoms): 55 s on 32 vCPUs (Intel Xeon).", "r²SCAN phonons and phonon-limited resistivity, in the DFT code, 2 runs (4 atoms): 54 to 182 s each on one H100.", "PBEsol phonons and phonon-limited resistivity, in the DFT code (4 atoms): 60 s on one H100.", "RPBE phonons and phonon-limited resistivity, in the DFT code (4 atoms): 56 s on one H100.", "r²SCAN with spin–orbit coupling phonons and phonon-limited resistivity, in the DFT code (4 atoms): 122 s on one H100.", "r²SCAN phonons and phonon-limited resistivity, in the DFT code (4 atoms): 362 s on 32 vCPUs (AMD EPYC).", "PBEsol phonons and phonon-limited resistivity, in the DFT code (4 atoms): 454 s on 32 vCPUs (Intel Xeon).", "RPBE phonons and phonon-limited resistivity, in the DFT code (4 atoms): 491 s on 32 vCPUs (AMD EPYC 9755).", "r²SCAN with spin–orbit coupling phonons and phonon-limited resistivity, in the DFT code (4 atoms): 2,672 s on 32 vCPUs (AMD EPYC)."]}